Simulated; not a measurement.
{"material": "amorphous Ge₂₃Se₆₈Te₉", "family": "infrared chalcogenide glasses", "design": {"base": "Se", "second": "Te", "second_percent": 9, "third": "Ge", "third_percent": 23, "fourth": null, "fourth_percent": 0}, "nominal_atomic_percent": {"Ge": 23.0, "Se": 68.0, "Te": 9.0}, "method": "One cell of this glass, which learned potentials quenched from the melt and DFT then relaxed. One cell's values scatter about the glass's. The melts were cooled under a load, which was chosen to bring six trial glasses near their measured densities. So fast a quench leaves more disorder than a real glass has, and the composition may really crystallise or unmix. VASP then calculated the cells in r²SCAN+rVV10 at one k-point, without spin. A cell counts as relaxed if no force is over 0.15 eV/Å. A learned potential proposes how the ions follow a strain or a field, and directions in which it slides are pinned. That can leave one cell's modulus a fifth too high. The moduli are Voigt's averages, an upper bound. Neighbours are counted within 0.4 Å of the sum of their covalent radii but not across four-membered rings, and their means are over the atoms. The mean bond length averages each kind of bond's median. The formation energy is from the elements' crystals and molecules, whose runs had their own cutoff and k-meshes, with no correction. The electrons' responses are plain r²SCAN's. The spectrum is of independent electrons on a finer mesh, with the empty bands raised by HSE06's shift. Tauc's line is fitted where α is 100,000 to 400,000 per cm. The index is at 1550 nm, from that spectrum alone. The index leaves out the defects' absorption, below the Tauc gap or under 0.25 eV in r²SCAN. A nearly gapless cell's index can be a fifth from the others'.", "check_against_measurements": {"summary": "Against measurements on chalcogenide films and glasses, this method's mean error, and its root-mean-square error in a change, were: density 3% low and 4% (32 cases, and 1 with no value); Young's modulus 14% low and 20% (32 cases); index 7% high and 11% (18 cases); dielectric constant κ 4% high and 24% (8 cases, and 2 with no value); Tauc gap 22% low and 29% (27 cases). Over amorphous materials of all sorts, they were 1% high and 2% for 50 bond lengths, and 1% high and 13% for 53 coordination numbers. Between like materials the Tauc gap did no better than predicting no change. There were too few cases to judge dielectric constant κ. No formation energy or thermal conductivity was compared.", "properties": {"density": {"bar": "met", "least_change_taken_as_resolved": "10%"}, "Young's modulus": {"bar": "missed, with an error in a change of 20%, against a bar of 13% and 44% for predicting no change", "least_change_taken_as_resolved": "22%"}, "refractive index": {"bar": "missed, with an error in a change of 11%, against a bar of 3.5% and 22% for predicting no change", "least_change_taken_as_resolved": "13%"}, "mean bond length": {"bar": "missed, with an error in a change of 2.7% among films, against a bar of 2% and 22% for predicting no change", "least_change_taken_as_resolved": "4%"}, "mean coordination number": {"bar": "missed, with an error in a change of 13% (15% among films), against a bar of 10% and 69% for predicting no change", "least_change_taken_as_resolved": "17%"}}, "failed": {"Tauc gap, between like materials": "an error in a change of 29%, against a bar of 9% and 24% for predicting no change"}}, "atoms_in_the_cell": {"Ge": 23, "Se": 68, "Te": 9}, "density_g_per_cm3": 4.398, "youngs_modulus_gpa": 17.673, "mean_coordination": 2.46, "mean_bond_length_angstrom": 2.407, "formation_energy_ev_per_atom": -0.124, "bulk_modulus_gpa": 13.122, "shear_modulus_gpa": 6.928, "failures": [], "structure_from_the_learned_potential": {"cubic_cell_side_angstrom": 14.633, "positions_angstrom": {"Ge": [[12.61, 1.264, 8.663], [12.961, 4.613, 14.214], [3.939, 7.286, 7.667], [3.3, 13.816, 11.923], [11.855, 6.522, 5.977], [13.834, 6.739, 11.041], [1.581, 2.338, 3.944], [1.759, 4.679, 12.918], [13.281, 4.057, 3.425], [2.573, 10.098, 7.716], [4.177, 3.971, 6.004], [0.036, 9.261, 1.611], [4.702, 11.936, 9.862], [8.382, 13.905, 5.348], [6.837, 1.818, 4.753], [7.085, 9.371, 7.968], [10.315, 2.139, 10.573], [2.533, 7.854, 0.667], [12.357, 9.056, 4.307], [8.108, 6.846, 2.241], [2.485, 0.306, 1.011], [9.575, 13.626, 0.475], [6.018, 4.797, 3.13]], "Se": [[0.738, 8.745, 14.029], [12.524, 11.324, 5.04], [10.609, 2.447, 8.236], [13.378, 5.419, 9.104], [0.07, 2.377, 8.29], [14.497, 0.699, 4.136], [8.452, 13.691, 7.701], [7.986, 5.534, 4.226], [4.024, 5.5, 4.197], [10.182, 6.41, 1.21], [5.042, 12.485, 2.151], [11.67, 10.273, 13.184], [0.624, 12.223, 14.445], [11.694, 14.099, 14.081], [13.659, 5.57, 1.619], [12.379, 6.56, 12.925], [6.037, 14.266, 5.171], [3.209, 1.815, 5.589], [4.456, 11.254, 0.238], [8.274, 0.932, 0.744], [3.424, 3.159, 12.194], [8.333, 11.994, 13.868], [3.029, 5.569, 0.129], [3.82, 12.121, 7.686], [9.9, 4.287, 11.514], [14.025, 9.134, 10.824], [14.552, 3.228, 13.163], [1.532, 6.348, 11.271], [0.65, 4.372, 4.658], [10.322, 8.059, 4.984], [8.646, 0.527, 11.26], [0.284, 14.474, 0.237], [6.728, 10.672, 5.961], [3.102, 8.653, 5.889], [3.101, 8.612, 9.476], [11.537, 4.365, 5.027], [2.349, 2.586, 1.696], [0.33, 10.761, 7.74], [9.167, 1.394, 4.598], [6.423, 3.366, 6.539], [5.179, 14.178, 10.501], [11.358, 6.372, 8.325], [6.24, 3.761, 10.128], [9.146, 12.045, 4.029], [4.691, 8.92, 0.607], [6.284, 7.125, 7.713], [12.38, 1.008, 11.035], [12.291, 9.85, 9.443], [11.1, 3.114, 14.406], [5.895, 2.489, 2.708], [10.081, 4.074, 1.658], [10.656, 13.006, 2.514], [0.957, 11.381, 2.045], [9.365, 8.795, 8.221], [13.051, 1.807, 2.632], [9.509, 10.089, 14.365], [4.2, 14.543, 14.014], [12.604, 13.913, 7.357], [6.245, 5.915, 1.07], [6.653, 10.577, 10.0], [7.928, 9.187, 2.515], [3.093, 11.451, 11.558], [13.896, 7.607, 5.416], [3.065, 5.061, 7.811], [12.36, 9.03, 1.928], [1.502, 7.836, 2.82], [3.113, 13.615, 2.92], [1.313, 0.353, 11.35]], "Te": [[11.604, 12.561, 12.068], [1.666, 0.488, 8.766], [5.884, 9.146, 4.137], [10.075, 9.374, 10.689], [8.332, 5.127, 9.702], [10.663, 12.613, 8.335], [7.423, 1.781, 13.038], [0.389, 11.496, 5.239], [5.187, 5.016, 12.123]]}}, "structure_relaxed_by_dft": {"cubic_cell_side_angstrom": 14.569, "positions_angstrom": {"Ge": [[12.626, 1.313, 8.665], [12.891, 4.564, 14.152], [3.903, 7.274, 7.623], [3.315, 13.741, 11.912], [11.76, 6.521, 5.978], [13.76, 6.694, 10.967], [1.623, 2.361, 3.91], [1.74, 4.656, 12.846], [13.214, 4.048, 3.425], [2.505, 10.059, 7.685], [4.183, 3.978, 5.984], [0.018, 9.265, 1.577], [4.721, 11.881, 9.817], [8.34, 13.806, 5.354], [6.815, 1.815, 4.727], [7.067, 9.349, 7.901], [10.301, 2.127, 10.584], [2.518, 7.837, 0.627], [12.233, 9.05, 4.254], [8.122, 6.851, 2.229], [2.519, 0.349, 1.008], [9.493, 13.514, 0.418], [6.001, 4.802, 3.101]], "Se": [[0.738, 8.77, 13.917], [12.405, 11.31, 5.034], [10.59, 2.481, 8.251], [13.274, 5.368, 9.04], [0.198, 2.364, 8.339], [14.474, 0.716, 4.129], [8.447, 13.687, 7.719], [7.923, 5.583, 4.239], [4.004, 5.509, 4.176], [10.272, 6.375, 1.344], [5.022, 12.476, 2.252], [11.587, 10.145, 13.042], [0.716, 12.171, 14.381], [11.694, 13.901, 14.093], [13.607, 5.552, 1.61], [12.323, 6.508, 12.862], [5.989, 14.224, 5.21], [3.222, 1.829, 5.59], [4.459, 11.252, 0.331], [8.331, 0.97, 0.708], [3.396, 3.117, 12.152], [8.271, 11.921, 13.665], [3.066, 5.577, 0.068], [3.759, 12.085, 7.669], [9.776, 4.246, 11.538], [13.919, 9.102, 10.744], [14.484, 3.187, 13.085], [1.53, 6.344, 11.221], [0.649, 4.368, 4.65], [10.204, 8.018, 4.934], [8.675, 0.472, 11.232], [0.323, 14.426, 0.241], [6.62, 10.643, 5.926], [2.991, 8.609, 5.846], [3.105, 8.599, 9.448], [11.537, 4.325, 5.117], [2.348, 2.645, 1.654], [0.295, 10.85, 7.728], [9.142, 1.345, 4.565], [6.439, 3.377, 6.505], [5.134, 14.146, 10.423], [11.226, 6.346, 8.318], [6.161, 3.644, 10.028], [9.03, 11.947, 4.008], [4.678, 8.9, 0.643], [6.248, 7.118, 7.67], [12.379, 0.983, 11.021], [12.249, 9.763, 9.269], [11.046, 3.059, 14.38], [5.885, 2.494, 2.679], [10.084, 4.041, 1.729], [10.551, 12.831, 2.444], [1.004, 11.356, 2.051], [9.345, 8.762, 8.066], [13.033, 1.795, 2.615], [9.404, 9.996, 14.214], [4.247, 14.488, 13.983], [12.558, 13.902, 7.321], [6.294, 5.881, 1.027], [6.704, 10.575, 9.925], [7.872, 9.2, 2.491], [3.208, 11.353, 11.591], [13.786, 7.645, 5.408], [3.055, 5.043, 7.794], [12.249, 9.134, 1.861], [1.444, 7.78, 2.763], [3.074, 13.606, 2.955], [1.214, 0.141, 11.356]], "Te": [[11.54, 12.475, 12.001], [1.523, 0.267, 8.772], [5.815, 9.136, 4.059], [10.056, 9.251, 10.597], [8.296, 4.959, 9.613], [10.66, 12.608, 8.368], [7.313, 1.636, 12.959], [0.332, 11.485, 5.198], [5.115, 5.013, 11.953]]}}, "run_times": ["melt and quench on a learned NEP in LAMMPS, and an anneal on PET-MAD-S 1.6, 6 runs (100 atoms): 855 to 1,400 s each on 4 vCPUs (AMD EPYC).", "r²SCAN+rVV10 relaxation in VASP, 6 runs (100 atoms): 320 to 1,471 s each on 16 vCPUs (AMD EPYC, Intel Xeon).", "r²SCAN response to a field in VASP, 4 runs (100 atoms): 1,056 to 2,818 s each on 16 vCPUs (AMD EPYC, Intel Xeon).", "r²SCAN+rVV10 force constants in VASP, 4 runs (100 atoms): 448 to 654 s each on 16 vCPUs (AMD EPYC).", "r²SCAN+rVV10 elastic constants in VASP, 6 runs (100 atoms): 786 to 1,167 s each on 16 vCPUs (AMD EPYC).", "HSE06 levels in VASP, 4 runs (100 atoms): 149 to 226 s each on 16 vCPUs (AMD EPYC).", "r²SCAN optical spectrum in VASP, 4 runs (100 atoms): 442 to 784 s each on 16 vCPUs (AMD EPYC)."]}